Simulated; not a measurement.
{"formula": "C12H14Cl2N2OS", "space_group": "P-1", "property": "effective masses", "method": {"name": "r²SCAN+rVV10 without spin–orbit coupling or phonons, as the bare bands' conductivity masses, averaged over each edge's carriers at 300 K", "program": "The DFT code and BoltzTraP2 26.3.1"}, "notes": ["A carrier's mass is the harmonic mean over directions.", "The distance to the next band is the least at one k-point, among the states within 0.1 eV of the edge.", "A density-of-states mass gives the effective density of states at 300 K, and can lie under the conductivity mass where a band isn't parabolic.", "Values are capped at 50 mₑ. A heavier mass is only rough, and the interpolation's noise can make it far too light.", "Coordinates of k are in the reciprocal axes of the conventional cell.", "The remaining notes are on the crystal's structure and ground state.", "In a crystal of molecules, the gap in r²SCAN+rVV10 was typically 35 to 45% narrower than by G₀W₀ in our tests."], "structure": {"cell": {"a": 5.641, "b": 10.492, "c": 11.643, "alpha": 89.8, "beta": 86.1, "gamma": 78.21}, "sites": [["C", "2i", 0.0083, 0.2666, 0.4485], ["C", "2i", 0.0288, 0.886, 0.7021], ["C", "2i", 0.0961, 0.8315, 0.5924], ["C", "2i", 0.152, 0.1573, 0.2305], ["C", "2i", 0.1851, 0.3084, 0.3785], ["C", "2i", 0.2059, 0.4663, 0.7718], ["C", "2i", 0.2262, 0, 0.8389], ["C", "2i", 0.2569, 0.2269, 0.7892], ["C", "2i", 0.2602, 0.2542, 0.2702], ["C", "2i", 0.2607, 0.366, 0.9656], ["C", "2i", 0.3314, 0.3472, 0.8365], ["C", "2i", 0.392, 0.6724, 0.1878], ["H", "2i", 0.0091, 0.4821, 0.7873], ["H", "2i", 0.0428, 0.6928, 0.4662], ["H", "2i", 0.068, 0.3672, 0.9852], ["H", "2i", 0.1306, 0.0677, 0.6849], ["H", "2i", 0.2104, 0.112, 0.147], ["H", "2i", 0.249, 0.4559, 0.6793], ["H", "2i", 0.2644, 0.5528, 0.8019], ["H", "2i", 0.2963, 0.4595, 0.9927], ["H", "2i", 0.2946, 0.7577, 0.1442], ["H", "2i", 0.3652, 0.2912, 0.0178], ["H", "2i", 0.3322, 0.5865, 0.1573], ["H", "2i", 0.3419, 0.6833, 0.2799], ["H", "2i", 0.3825, 0.1195, 0.9309], ["H", "2i", 0.4052, 0.2849, 0.2187], ["O", "2i", 0.1714, 0.2264, 0.6952], ["N", "2i", 0.1296, 0.9896, 0.7384], ["N", "2i", 0.2958, 0.1173, 0.8572], ["S", "2i", 0.267, 0.8856, 0.9403], ["Cl", "2i", 0.3082, 0.8894, 0.5035], ["Cl", "2i", 0.3192, 0.4301, 0.4284]], "relaxed_in": "r²SCAN+rVV10", "starting_structure": "a measured one from the Crystallography Open Database"}, "values": {"electron_mass_mₑ": 15, "electron_masses_by_direction_mₑ": {"at 12° from a": 6.9, "at 19° from the normal to the ac plane": 24, "at 16° from c": "over 50"}, "electron_density_of_states_mass_mₑ": 7.8, "effective_density_of_conduction_states_at_300_K_per_cm3": 5.4e+20, "conduction_bottom_at": "zone-boundary point k = (0.5, 0.5, 0)", "distance_to_the_next_conduction_band_eV": 0.02, "hole_mass_mₑ": 13, "hole_masses_by_direction_mₑ": {"at 6° from a": 5.5, "at 10° from [1−1−1]": 32, "at 3° from [01−1]": 40}, "hole_density_of_states_mass_mₑ": 7.8, "effective_density_of_valence_states_at_300_K_per_cm3": 5.5e+20, "valence_top_at": "zone-boundary point k = (0.5, 0.5, 0)", "distance_to_the_next_valence_band_eV": 0.02}, "ground_state": {"method": "r²SCAN+rVV10", "program": "dft", "energy_above_hull_meV_per_atom": 233, "magnetic_order": "none"}, "notes_on_the_results": {"notes": ["Electrons, whose edge lies at the zone-boundary point k = (0.5, 0.5, 0): 6.90 mₑ at 12° from a, 24.5 at 19° from the normal to the ac plane and 96 at 16° from c, with a harmonic mean of 15.3. Their density-of-states mass, with all bands and valleys, is 7.77 mₑ. At the edge's own wavevector, the next band lies 0.10 eV higher. Among the states within 0.1 eV of the edge, that vertical distance falls to about 0.02 eV."], "on_the_method": {"known_error": "We have no test on crystals of molecules or on bands as narrow as its electrons' and holes', whose masses depend strongly on the functional, and whose real carriers often hop as small polarons."}}, "run_times": {"this_property": ["r²SCAN+rVV10 single point with band energies, 4 runs (64 atoms, 16 k-points): from 43 s (bands at 43 k-points) to 1.9 min (bands at 320 k-points) on 16 vCPUs (Intel Xeon), summing to 5.3 min.", "BoltzTraP2, band interpolation and Boltzmann transport (64 atoms, 6 bands, 195 irreducible k-points): 2 s on 4 vCPUs (AMD EPYC).", "Together these used 85 vCPU-minutes."]}}